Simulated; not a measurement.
{"formula": "Sc2Co3Ga", "space_group": "R-3m", "property": "magnetic ground state among collinear orders", "method": {"name": "r²SCAN", "program": "dft", "known_error": "On metals of V to Ni other than oxides and halides in our tests, it told rightly whether a magnet has a net moment or is an antiferromagnet in 82 of 96, made strong magnets' net moments 14% too large on average, and gave moments to 13 of 22 that have no magnetic order. Its competing phases and elements may have used any of our builds. Put on one zero, their energies agreed within 0.13 meV per atom in nine of ten, but about one magnetic run in fifty ended in another state."}, "notes": ["The moments are spins alone, and a site's is that within a sphere whose radius is about 0.4 of its atom's shortest bond.", "Moments that are too large can reverse the polarisation's sign, as they do in iron.", "r²SCAN puts the magnetic metals Cr, Fe and Co too low in energy beside many of their compounds, so one that has been made can seem unstable, most of all where that element is among its competing phases.", "In our tests r²SCAN made most magnetic metals' net moments too large, a few by over half. A weak moment can be several times too large, and even a large one may not be real."], "caution": "Some of these results are doubtful; see the notes after them.", "values": {"magnetic_order": "ferromagnetic", "kind_of_order_is_decided_in_this_method": false, "net_moment_μB_per_formula_unit": 3.74, "magnetisation_T": 0.5, "site_moments_μB": {"Sc": -0.28, "Co": 1.66}, "spin_polarisation_at_fermi_level_percent": -29, "list_of_orders": [{"order": "spins opposed in none of the Co–Co pairs at 2.46 Å and all at 4.41 Å", "energy_meV_per_magnetic_atom": -0.6}, {"order": "parallel spins", "energy_meV_per_magnetic_atom": 0}, {"order": "spins opposed in 1/3 of the Co–Co pairs at 2.46 Å and 1/3 at 4.41 Å", "energy_meV_per_magnetic_atom": 125}, {"order": "spins opposed in 1/3 of the Co–Co pairs at 2.46 Å and 2/3 at 4.41 Å", "energy_meV_per_magnetic_atom": 128}]}, "structure": {"cell": {"a": 4.917, "c": 12.524}, "sites": [["Sc", "6c", 0, 0, 0.3822], ["Co", "9d", 0.5, 0, 0.5], ["Ga", "3a", 0, 0, 0]], "relaxed_in": "r²SCAN", "starting_structure": "a calculated one from the Alexandria database"}, "ground_state": {"method": "r²SCAN", "program": "dft", "energy_above_hull_meV_per_atom": 22}, "notes_on_the_results": {"notes": ["By their coarse meshes of k-points, the list's energies can be several meV off.", "The polarisation is averaged over about 0.1 eV, and is negative since it favours the minority spin.", "The crystal lies 22 meV per atom above another structure of this formula, one from OQMD in space group P6_3/mmc.", "The magnetic order is undecided, since the lowest states are too close to rank with confidence. One of them has opposed spins and no net moment, and the values are for another. The opposed moments on Sc are too small to count in the order's name, and over 0.5 μB they would make it ferrimagnetic.", "This is the lowest state found from nine collinear starts. The list's distances and energies, per Co, are from rougher runs with fewer k-points, on the structure relaxed from parallel spins. With the two compared states relaxed and with the full k-points, the best other state lies 1.3 meV per Co higher. The list leaves out further states, from +169 up."]}}